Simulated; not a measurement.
{"formula": "Mg4VN4", "space_group": "P-1", "property": "altermagnetism and spin splitting", "method": {"name": "r²SCAN", "program": "dft", "known_error": "Its classing of a given order agreed with a second analysis for all 137 antiferromagnets in our tests, so it is as sure as the calculated order and structure."}, "notes": ["The remaining notes are on the crystal's structure and ground state.", "r²SCAN can choose the wrong magnetic order, or give one to a crystal that really has none."], "caution": "The crystal's structure or ground state is in some doubt; see the notes after the results.", "values": {"is_altermagnet": false, "largest_spin_moment_within_a_sphere_μB": 0.26}, "structure": {"cell": {"a": 5.351, "b": 5.346, "c": 8.178, "alpha": 71.42, "beta": 84.12, "gamma": 69.5}, "sites": [["Mg", "2i", 0.2276, 0.3312, 0.2952], ["Mg", "2i", 0.245, 0.5494, 0.9189], ["Mg", "2i", 0.2473, 0.9603, 0.0938], ["Mg", "2i", 0.2564, 0.7426, 0.5023], ["V", "2i", 0.2284, 0.1108, 0.7343], ["N", "2i", 0.0119, 0.3031, 0.88], ["N", "2i", 0.0143, 0.92, 0.6959], ["N", "2i", 0.3314, 0.3123, 0.5361], ["N", "2i", 0.4907, 0.819, 0.8794]], "relaxed_in": "r²SCAN", "starting_structure": "a calculated one from the Materials Project"}, "ground_state": {"method": "r²SCAN", "program": "dft", "energy_above_hull_meV_per_atom": 53, "magnetic_order": "antiferromagnetic"}, "notes_on_the_results": {"notes": ["In the calculated order, spins are opposed in 1/3 of the V–V pairs at 4.77 Å and in none at 5.06 Å. The real crystal's pattern can be another.", "It isn't an altermagnet, since a translation takes one spin's atoms to the other's, which makes the two spins' bands the same at every k-point. None of the orders that were searched is one.", "The remaining notes are on the crystal's structure and ground state.", "In r²SCAN, a gap as narrow as this crystal's is often half the real one, or less."]}}